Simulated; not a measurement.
{"formula": "ZnV2O6", "space_group": "Pbcn", "property": "quasiparticle band gap", "method": {"name": "G₀W₀ from r²SCAN with the DFT code's correction for the incomplete basis and the self-energy's off-diagonal terms, without phonons or spin–orbit coupling, but for the values that name the coupling", "program": "The DFT code, with the basis correction and the off-diagonal terms from", "known_error": "In our tests on 28 compounds of Ti, V or Cr, G₀W₀ from r²SCAN with the basis correction and the self-energy's diagonal alone missed 9 measured band gaps by 0.3 eV on average (by 6% in the median) and by 0.9 at worst, and was too wide in 7 and too narrow in 2. It lay from 0.27 eV below to 2.61 eV above the 19 measured optical gaps, which excitons can lower, and differed from them by 32% in the median. Spin–orbit coupling was included in 24 of those tests. This record also has the off-diagonal terms, which usually narrow the gaps of Zn's oxides. With them, we have no test against measurement on like compounds."}, "notes": ["For the gap with spin–orbit coupling, each band edge is moved as the coupling moves it in r²SCAN.", "Coordinates of k are in the reciprocal axes of the conventional cell."], "caution": "Some of these results are doubtful; see the notes after them.", "values": {"band_gap_eV": 3.21, "gap_type": "indirect, but nearly direct", "valence_top_at": "Γ", "conduction_bottom_at": "near k = (0, 0.33, 0)", "least_direct_gap_eV": 3.25, "least_direct_gap_at": "near k = (0, 0.25, 0)", "numerical_error_eV": 0.25, "quasiparticle_weight_at_valence_top": 0.71, "quasiparticle_weight_at_conduction_bottom": 0.71, "gap_between_the_same_states_in_r²SCAN_eV": 2.45, "gap_between_the_same_states_with_bare_exchange_eV": 14.2, "band_gap_with_spin_orbit_eV": 3.21, "least_direct_gap_with_spin_orbit_eV": 3.25}, "measured": ["Measured on ZnV2O6 (C2/m): band gap 2.09 eV (powder, diffuse reflectance).", "Measured on ZnV2O6 (C2/m): smallest direct gap 2.6 eV (powder, diffuse reflectance)."], "structure": {"cell": {"a": 13.515, "b": 5.589, "c": 4.778}, "sites": [["Zn", "4c", 0, 0.188, 0.25], ["V", "8d", 0.1627, 0.3158, 0.7464], ["O", "8d", 0.0837, 0.1247, 0.5988], ["O", "8d", 0.0984, 0.3997, 0.0516], ["O", "8d", 0.2467, 0.3644, 0.4046]], "relaxed_in": "r²SCAN", "starting_structure": "a calculated one from the Materials Cloud three-dimensional crystals database, as copied in the data set Massive Atomic Diversity"}, "ground_state": {"method": "r²SCAN", "program": "dft", "energy_above_hull_meV_per_atom": 11, "band_gap_eV": 2.45, "magnetic_order": "none"}, "notes_on_the_results": {"notes": ["Other k-points, in another valley or along a flat band, lie so near an edge in energy that whether the gap is direct is too close to tell. Taken at face value, the valence band is 0.02 eV lower at a point near k = (0.24, 0.2, 0) than at Γ.", "On 18 k-points, with the screening and the empty bands cut off at 100 eV, G₀W₀'s gap is an unconverged 3.51 eV between the two states that form the edges with the basis correction, but before the bands mix. Extrapolating the mesh, from 9 and 18 points, changes that by −0.01 eV. The DFT code's own correction for the incomplete basis, taken from two further runs on that finer mesh, one without it and one with it and with the program's own choice of bands and screening cutoff, changes it by −0.30 eV. The self-energy's off-diagonal terms, which let the bands mix, are from one more run on that mesh, and change the gap by 0.00 eV. The numerical error is about ±0.25 eV, mostly from the basis. The basis's share of that error isn't measured for this crystal, but is taken as 40% of the correction, and at least 0.25 eV. That of the mixing isn't estimated, and is left out.", "Where r²SCAN mixes Zn's filled 3d levels into the valence top, the off-diagonal terms can undo part of that and raise the top, though no second code has checked by how much.", "The weights Z, the gaps between the same states and any remark on the bands' order are for the states before they mix.", "The compact d levels of V and Zn converge very slowly with the basis in GW, so where they form a band edge, the gap rests on the DFT code's correction for that basis, and may be off by a few tenths of an eV. Its accuracy isn't established for V and Zn, where the error may be larger.", "Spin–orbit coupling changes r²SCAN's gap by under 0.02 eV.", "The quasiparticle equation is linearised, but for the off-diagonal terms' effect, which is the difference between its roots with and without them. The weights Z are from the runs without the basis correction.", "The DFT code gives the quasiparticle levels and their correction for the basis, and our own scripts extrapolate them in k-points and interpolate them onto a denser mesh of k-points.", "The remaining notes are on the crystal's structure and ground state.", "Another structure of this formula, one from the Materials Project in space group C2/m, lies 6 meV per atom below the crystal."]}, "run_times": {"this_property": ["G₀W₀@r²SCAN quasiparticle energies with their ground state, 2 runs (36 atoms, 968 bands, 100 eV screening cutoff): 26 s (9 k-points) and 66 s (18 k-points) on 16 vCPUs (AMD EPYC).", "r²SCAN single point with band energies, 2 runs (36 atoms, 24 k-points): 17 s (bands at 6 k-points) and 21 s (bands at 3 k-points) on 4 vCPUs (AMD EPYC).", "G₀W₀@r²SCAN quasiparticle energies without the basis correction, with their ground state (36 atoms, 18 k-points, 968 bands, 100 eV screening cutoff): 11 min on 4 vCPUs (Intel Xeon).", "G₀W₀@r²SCAN quasiparticle energies with the basis correction, with their ground state (36 atoms, 18 k-points, 709 bands, 101 eV screening cutoff): 13 min on 4 vCPUs (Intel Xeon).", "G₀W₀@r²SCAN quasiparticle energies with the basis correction and off-diagonal terms, with their ground state (36 atoms, 18 k-points, 709 bands, 101 eV screening cutoff): 15 min on 4 vCPUs (Intel Xeon).", "r²SCAN+SOC single point with band energies (36 atoms, 24 k-points, with a search for the band edges over many further k-points): 57 s on 16 vCPUs (Intel Xeon).", "Together these used 3.3 vCPU-hours."]}}